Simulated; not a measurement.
{"formula": "Mo(S2O5)(SO4)", "space_group": "Cc", "property": "refractive index and optical absorption", "method": {"name": "r²SCAN+U by independent particles, moved to HSE06's gap, without excitons, local fields, phonons or spin–orbit coupling", "program": "dft", "known_error": "We have no test on magnets, and in our tests on 54 other crystals with direct gaps over 1.2 eV, it missed the refractive index measured below the gap by 3% on average."}, "notes": ["In a magnet one shift for all transitions is crude, and those within an ion's own shell, which colour many such crystals, are missing.", "The onsets share the error of HSE06's gap. In our one test on a magnet of a 4d or 5d metal HSE06's gap was about 2 eV wider than the measured one, and in 44 magnetic insulators of 3d metals it missed by 0.7 eV on average.", "Coordinates of k are in the reciprocal axes of the conventional cell.", "The remaining notes are on the crystal's structure and ground state.", "The gap in r²SCAN+U may be too narrow, but a U on Mo or W can also open a gap in a crystal that is really a metal.", "r²SCAN+U can choose the wrong magnetic order, or give one to a crystal that really has none."], "caution": "Some of these results are doubtful; see the notes after them.", "structure": {"cell": {"a": 13.615, "b": 7.987, "c": 9.104, "beta": 128.38}, "sites": [["Mo", "4a", 0, 0.2499, 0], ["S", "4a", 0.0911, 0.0418, 0.7987], ["S", "4a", 0.251, 0.4873, 0.2447], ["S", "4a", 0.3604, 0.0115, 0.6257], ["O", "4a", 0.073, 0.0483, 0.947], ["O", "4a", 0.0791, 0.147, 0.2545], ["O", "4a", 0.1561, 0.3621, 0.0876], ["O", "4a", 0.192, 0.4173, 0.8024], ["O", "4a", 0.2385, 0.0732, 0.912], ["O", "4a", 0.3149, 0.4282, 0.6879], ["O", "4a", 0.3405, 0.3583, 0.4021], ["O", "4a", 0.4102, 0.1504, 0.2345], ["O", "4a", 0.4437, 0.0463, 0.5745]], "relaxed_in": "r²SCAN+U (U = 2.7 eV on Mo)", "starting_structure": "a calculated one from the Alexandria database"}, "values": {"refractive_index_at_long_wavelengths": 1.85, "electronic_permittivity": 3.41, "refractive_index_at_589_nm": 1.94, "refractive_index_at_589_nm_by_polarisation": {"at 4° from c": 1.85, "along b": 1.86, "nearly perpendicular to the bc plane": 2.1}, "birefringence_at_long_wavelengths": 0.171, "birefringence_at_589_nm": 0.249, "abbe_number": null, "onset_of_direct_absorption_at_1_per_μm_eV": 2.56, "onset_above_band_gap_eV": 0.47, "onset_of_direct_absorption_at_10_per_μm_eV": 3.16, "direct_absorption_at_589_nm_per_μm": 0, "efficiency_of_an_ideal_solar_cell_0.5_μm_thick_by_direct_absorption_percent": 10.3}, "ground_state": {"method": "r²SCAN+U", "program": "dft", "energy_above_hull_meV_per_atom": 66, "magnetic_order": "antiferromagnetic"}, "notes_on_the_results": {"notes": ["Every transition is moved up by 0.49 eV, which makes the least direct gap 2.18 eV, as in HSE06. The band gap in HSE06 is 2.09 eV, and without phonons nothing is absorbed between the two.", "The transition across r²SCAN+U's least direct gap, at the zone-boundary point k = (0.5, 0.5, −0.5), is forbidden or nearly so: its Kane energy 2|p|²/m is under 0.01 eV. No transition at that point up to 3.0 eV higher has a mean Kane energy of 1 eV.", "Direct absorption that is under 1 per μm, but can still matter in a thick piece, begins at the least direct gap of 2.18 eV.", "Some polarisation reaches 1 per μm at 2.54 eV, and at 2.74 eV all of them do, a spread of 0.20 eV. The first polarisation lies nearly perpendicular to the bc plane and the last at 9° from c, 72° apart. In between, the strongest absorption falls back to 1.8 per μm, at 2.68 eV.", "Up to 9 eV, the mean ε₂, smoothed by 0.1 eV, has 5 peaks, of which the lowest in energy and the most prominent are 2.0 at 3.3 eV, 1.7 at 4.6 eV, 2.5 at 5.8 eV and 2.5 at 7.3 eV.", "The mean index rises by 0.1005 from 656 to 486 nm, for an Abbe number of 9.3, which doesn't count, since the crystal absorbs at or near those wavelengths.", "Sunlight (AM1.5G) offers 12.6 mA/cm² above the band gap of 2.09 eV, of which a film 500 nm thick on a mirror, with no reflection at its front, absorbs 6.3 by direct transitions. With only the radiative loss of a perfect absorber with that gap, a film's efficiency would be 10.3%.", "HSE06 can hold up moments and open a false gap in a compound of a 4d or 5d metal that is really a metal, as many ruthenates and molybdates are."]}, "run_times": {"this_property": ["HSE06 single point with band energies, 2 runs (26 atoms, 3×3×3 k-mesh, spin-polarised): 1.8 min (bands at 7 k-points) and 2.4 min (bands at 10 k-points) on 16 vCPUs (AMD EPYC).", "PBEsol+U single point, 2 runs (26 atoms, 8 k-points, spin-polarised): 14 to 15 s each on 4 vCPUs (AMD EPYC).", "PBEsol+U search for the lowest filling of the orbitals (26 atoms, 8 k-points, spin-polarised, light settings): 79 s on 4 vCPUs (AMD EPYC).", "r²SCAN+U single point with independent-particle optics (26 atoms, 100 k-points, 178 bands, k·p interpolation between the k-points, spin-polarised): 2.7 min on 16 vCPUs (AMD EPYC).", "r²SCAN+U single point with independent-particle optics (26 atoms, 100 k-points, 1 k-point for the optics, 48 empty bands, spin-polarised): 2.1 min on 16 vCPUs (AMD EPYC).", "Together these used 2.5 vCPU-hours."]}}